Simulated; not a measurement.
{"film": "amorphous In–Ga–Zn oxide (In:Ga:Zn = 1:2:1)", "defect": "one added H", "method": "Plane-wave PAW DFT in VASP 6.6.1, with the potentials In_d, Ga_d_GW, Zn, O and H, at 450 eV, in a periodic amorphous cell of about 72 metal atoms, made self-consistent at the one k-point (¼, ¼, ¼). Each run begins with a rough one in PBEsol, which in a charged cell gives a BRMIX warning, as it starts from neutral atoms. Every run is a single point at a structure that r²SCAN relaxed in our DFT code, in a cell that a learned potential had quenched. A defect's structure is a minimum from a search about one site. It needn't be the lowest there, nor its charge the stable one. The cell has one defect for about 100 O, and a uniform background cancels any charge. Its O are matched to the perfect film's by the least movement, which also names any vacant site, and a distance from the defect is from the nearest of that site and its H. r²SCAN and LAK are meta-GGAs, and HSE06 is a screened hybrid. A shift is a core electron's binding energy, as XPS sees it, less its element's mean in the perfect cell. An initial-state shift has no hole, and is that of the depth of r²SCAN's 1s level, for the metals too. A shift with the hole comes from the cost in total energy of taking an electron from one atom's O 1s, In 3d, Ga 2p or Zn 2p shell and out of the cell, while the valence electrons relax, without spin, and the atoms and the other core electrons are held. That cost less the 1s level's depth is set against its mean over eight O, or two atoms of that metal, drawn at random from the perfect cell, and the difference is added to the initial-state shift. A defect's cell is aligned with the perfect one on the levels of the half of the atoms that lie furthest from the defect. The atoms described are any hydroxyl's O, the nearest metal to any H on metal and, where electrons are trapped, the nearby metal or pair of metals whose spheres gain most s electrons in r²SCAN. Beside an H, those must also match the metals that hold the electrons in our DFT code. If that leaves no O or no metal, the most changed one is added, which is that within 4 Å whose 1s level the defect moves most, up or down. In, Ga and Zn count as bonded to O within 2.65, 2.35 and 2.5 Å, and to H within 2.45, 2.2 and 2.25, and H to O within 1.3.", "film's_making": "The film is modelled by 8 cubic, periodic and stoichiometric cells of 171 atoms, with no surface and no hydrogen of their own. A learned potential cooled each from a melt, at 10 K/ps from 1,900 to 700 K, at no pressure. r²SCAN relaxed the cells to zero pressure, though a cube keeps a shear stress of about 1 GPa, and aged them: it put a vacancy (neutral, and +2) or a proton at each O, or a hydride beside each metal atom, relaxed, undid that and relaxed again, and kept any form that was over 0.04 eV lower with no O–O or metal–metal bond. A wider search can still find lower ones. A sputtered or ALD film isn't made so, and its structure may differ.", "known_errors": "An initial-state shift can have the wrong sign beside a defect: in our first 450 or so defects, r²SCAN's hole added 0.4 to 1.0 eV at a hydroxyl, and took 0.3 to 1.0 eV from a metal with trapped electrons, 0.2 ± 0.1 from a hydride's metal and 0.1 ± 0.2 from an O beside a vacancy. Beside a charged defect that was alone, with no free carriers, the shifts would be roughly 0.2 eV higher for each positive charge and lower for each negative one, which can be 100% of them, and that isn't added. The few drawn atoms leave the zero of the shifts with a hole unsure by about 0.04 eV, or 8% of a shift of 0.5 eV. In five defects' cells, a cutoff of 600 eV or four k-points moved r²SCAN's shifts by at most 0.01 eV, or 2% of their mean size. Between gases, such shifts were within about 5% of those of PySCF with all electrons, though each metal had only two or three gases. No larger cell was tried, and no second code has repeated a film.", "lab_check": "Against hydroxyls' measured O 1s shifts in eight crystalline hydroxides and oxyhydroxides, r²SCAN's were 14% (0.16 eV) off on average, mostly too small, which passes our bar of 25%. LAK's and HSE06's were 12% off. In amorphous InGaZnO₄, ZnGa₂O₄ and ZnAl₂O₄, seven separations of O 1s from a metal's line, less the same in that metal's own oxide, were 92% (0.23 eV) off in r²SCAN, which misses that bar, though the sources themselves scatter by 0.1 to 0.3 eV. The shifts of metal–metal bonds in GaSe and InSe had the right sign and were 33% too small, but are too few for a test. No shift at a vacancy or a hydride was checked.", "series": "XPS shifts: added H atoms in amorphous In–Ga–Zn oxide (In:Ga:Zn = 1:2:1)", "cell": {"name": "cell 5, site 163, from a later search", "atoms_with_no_defect": "In18 Ga36 Zn18 O99", "side_Å": 13.03, "film's_density_g/cm³": 5.66}, "charge": "+1", "hydrogen_is": "a hydroxyl", "atoms_within_4_Å_of_the_defect_or_described_below,_by_their_numbers_in_this_cell,_xyz_in_Å": "H 171: 0.00 0.00 0.00; O 86: -0.04 0.61 -0.75; O 140: 0.38 -0.51 2.09; Ga 32: -0.77 -0.11 -2.39; Ga 28: 1.33 1.97 -0.85; Zn 59: 1.73 -1.81 1.47; In 15: 0.72 1.52 2.48; O 162: 1.91 2.22 0.88; O 141: 0.52 -1.45 -2.68; O 156: 2.89 -1.62 -0.11; O 110: -2.26 -1.21 -2.14; O 158: -1.34 2.14 2.37; O 169: 2.82 1.47 -1.79; O 87: 0.37 3.19 -1.82; O 144: -1.90 1.23 -3.10; O 84: 0.85 1.04 -3.60; O 113: -1.03 -3.56 -1.04; In 9: -3.18 1.19 1.99; O 163: 1.27 -3.68 0.83", "about_this_form": ["The perfect film here is a lower form of the cell, to which the search for this defect led, though the drawn atoms are the first form's."], "atoms": [{"line": "O 1s of atom 86", "is": "a hydroxyl's O", "neighbours_(and_how_many_O_each_metal_has)": "Ga at 1.93 Å (5 O), Ga at 1.94 Å (4 O); H at 0.970 Å", "from_the_defect_Å": 0.97, "in_the_perfect_film": "Ga at 1.86 Å (4 O), Ga at 1.88 Å (4 O), Zn at 2.08 Å (4 O)", "moved_from_there_Å": 0.47, "initial-state_shift_in_r²SCAN_eV": 1.26, "of_which_the_change_from_the_perfect_film_eV": 1.16, "shift_with_the_hole_eV": {"r²SCAN": 2.12, "LAK": 2.24, "HSE06": 2.16}}, {"line": "Zn 2p of atom 59", "is": "the most changed metal within 4 Å", "neighbours": "O at 1.97, 1.97, 2.03 and 2.07 Å; nearest metal Ga at 2.78 Å", "from_the_defect_Å": 2.9, "in_the_perfect_film": "O at 1.93, 1.99, 2.01 and 2.08 Å; nearest metal In at 3.16 Å", "moved_from_there_Å": 1.24, "initial-state_shift_in_r²SCAN_eV": 0.54, "of_which_the_change_from_the_perfect_film_eV": 0.45, "shift_with_the_hole_eV": {"r²SCAN": 0.41, "LAK": 0.4, "HSE06": 0.41}}], "other_atoms_within_4_Å": {"columns": "the atom (and its neighbours), its distance from the defect in Å, its initial-state shift in r²SCAN, and the change in that from the perfect film, in eV", "rows": ["O 140 (InGaZn) 2.19 0.30 0.36", "Ga 32 (5 O, was 4 O) 2.51 0.46 0.24", "Ga 28 (4 O) 2.52 0.14 0.30", "In 15 (6 O) 3.00 0.15 0.12", "O 162 (In2Ga2) 3.06 0.19 0.08", "O 141 (Ga3) 3.09 0.35 -0.08", "O 156 (InGaZn2) 3.32 0.47 0.36", "O 110 (Ga2Zn) 3.34 -0.19 -0.02", "O 158 (In2Ga) 3.47 -0.05 -0.03", "O 169 (InGa2Zn) 3.65 0.08 0.18", "O 87 (Ga2Zn) 3.69 -0.13 -0.01", "O 144 (InGaZn2) 3.84 0.09 0.10", "O 84 (Ga3Zn, was Ga2Zn) 3.84 -0.17 0.12", "O 113 (Ga3) 3.85 0.81 0.15", "In 9 (5 O) 3.93 0.23 -0.02", "O 163 (InGaZn2, was InGaZn) 3.98 0.49 0.60"]}, "initial-state_shifts_in_r²SCAN_of_the_cell's_98_O_other_than_a_hydroxyl's": {"mean_change_from_the_perfect_film_of_the_12_within_4_Å_eV": 0.15, "greatest_eV": {"here": 1.0, "at_the_same_sites_in_the_perfect_film": 0.9}, "number_over_+0.8_eV": {"here": 5, "at_the_same_sites_in_the_perfect_film": 2}}, "rough_addition_to_the_shifts_beside_the_defect_if_it_were_alone,_with_no_background_or_free_carriers,_as_a_point_charge_in_the_film's_calculated_static_permittivity_eV": 0.21, "mean_seconds_for_one_hole_on_16_vCPUs,_with_the_last_two_starting_from_r²SCAN's_orbitals": {"the start in PBEsol": 214, "r²SCAN": 330, "LAK": 332, "HSE06": 2230}, "run_times": ["r²SCAN ground state, with core levels and field gradients, in VASP, 2 runs (171 to 172 atoms): 868 to 991 s each on 16 vCPUs (AMD EPYC).", "single points with a core hole in r²SCAN, then LAK, then HSE06, in VASP, 2 runs (172 atoms): 2,158 to 4,057 s each on 16 vCPUs (AMD EPYC).", "LAK ground state, with core levels and field gradients, in VASP (172 atoms): 573 s on 16 vCPUs (AMD EPYC).", "HSE06 ground state, with core levels and field gradients, in VASP (172 atoms): 2,902 s on 16 vCPUs (AMD EPYC)."]}